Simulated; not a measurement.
{"material": "amorphous Nb₀.₆La₀.₄O₂.₁ on GaN", "family": "amorphous insulators on GaN and silicon carbide", "design": {"channel": "GaN", "host": "Nb", "guest": "La", "share": 0.4, "nitrogen": 0}, "what": "one periodic stack of amorphous Nb₀.₆La₀.₄O₂.₁ and GaN(0001), with two interfaces", "formula": "Ga120La13Nb19H18N120O76", "method": "Quenched from the melt with the learned potential PET-MAD, and partly relaxed in r²SCAN with the channel's inner planes held. The barriers use this stack's line-up, HSE06 edges for the channel, and dielectric-dependent PBE0 edges for the vibrating glass. The channel is two mirrored halves, whose backs are capped with hydrogen and face each other across a gap.", "check_against_measurements": {"summary": "Barriers for holes were compared with 18 photoemission values from three groups, mostly of simple oxides on GaN. A change of insulator within one group's values was 0.63 eV off, against 1.03 eV for predicting no change, but among the metal oxides alone it was hardly better than predicting no change. Barriers for electrons failed the same check (1.6 eV off, no better than no change), and oxynitrides, the interface's own dipole and the other properties are unchecked.", "properties": {"barrier for holes": {"bar": "missed, with an error in a change of 0.63 eV, where 0.5 was allowed and predicting no change gives 1.03", "least_change_taken_as_resolved": "0.65 eV"}}, "failed": {"barrier for electrons": "an error in a change of 1.63 eV, against a bar of 0.50 and 1.60 for predicting no change"}}, "known_limit": "Against 12 measured cases on GaN and SiC, ten of this method's conduction edges were within about 0.8 eV, as often high as low. MgO's was about 3 eV too low, and that of an oxide of Al and Ti 1.5 eV too high. So a change in the barrier for electrons between insulators was no better than predicting none.", "caveats": ["By our own rule, a cell is partly crystallised if its cations' strongest Bragg peak is over half a perfect crystal's. Glassy ones have 0.15 to 0.4 of it, and some lie between.", "The hybrid's gaps of these glasses can miss those of real films by about 2 eV either way. Silica's is 9.9 eV against a measured 8.9 (Afanas'ev and Stesmans, 2000), and MgO's barriers on GaN are 2.3 eV for holes and 0.1 for electrons, against a measured 1.2 and 2.8 (Supardan and colleagues, 2019)."], "quench_ps": 13.8, "partly_crystallised": false, "strongest_bragg_peak_of_the_cations": 0.242, "barriers_ev": {"electrons": 0.958, "holes": 1.075}, "r2scan_gap_at_one_k_point_ev": 2.402, "largest_force_left_ev_angstrom": 0.075, "structure_from_learned_potential": {"lattice_angstrom": [[9.567, 5.524, 0.0], [-9.567, 5.524, 0.0], [0.0, 0.0, 47.735]], "sites_fractional": [["Ga", 0.0041, 0.5008, 0.5878], ["Ga", 0.1685, 0.8357, 0.5876], ["Ga", 0.0006, 0.0006, 0.5876], ["Ga", 0.1677, 0.3334, 0.5876], ["Ga", 0.3343, 0.6684, 0.5894], ["Ga", 0.3347, 0.1672, 0.5859], ["Ga", 0.4982, 0.5026, 0.5896], ["Ga", 0.6694, 0.8358, 0.5879], ["Ga", 0.5003, 0.9996, 0.589], ["Ga", 0.6675, 0.3323, 0.5805], ["Ga", 0.84, 0.668, 0.5868], ["Ga", 0.837, 0.168, 0.5891], ["N", 0.1668, 0.6692, 0.5745], ["N", 0.3345, 0.9999, 0.5743], ["N", 0.1678, 0.1668, 0.5738], ["N", 0.3334, 0.5004, 0.5744], ["N", 0.5014, 0.8339, 0.5746], ["N", 0.5014, 0.336, 0.5746], ["N", 0.67, 0.6662, 0.5751], ["N", 0.8366, 0.0031, 0.5743], ["N", 0.67, 0.1665, 0.5742], ["N", 0.836, 0.4988, 0.5738], ["N", 0.0032, 0.8361, 0.5739], ["N", 0.0004, 0.3347, 0.5745], ["Ga", 0.1675, 0.6673, 0.5337], ["Ga", 0.3335, 0.9992, 0.5334], ["Ga", 0.166, 0.1667, 0.5332], ["Ga", 0.3332, 0.5004, 0.5339], ["Ga", 0.4998, 0.8327, 0.534], ["Ga", 0.4986, 0.3344, 0.5327], ["Ga", 0.6667, 0.6667, 0.534], ["Ga", 0.8337, 0.0002, 0.5336], ["Ga", 0.6672, 0.1643, 0.5329], ["Ga", 0.8356, 0.5015, 0.5324], ["Ga", 0.001, 0.8344, 0.5332], ["Ga", 0.9999, 0.3333, 0.5337], ["N", 0.0, 0.5, 0.52], ["N", 0.1667, 0.8333, 0.52], ["N", 0.0, 0.0, 0.52], ["N", 0.1667, 0.3333, 0.52], ["N", 0.3333, 0.6667, 0.52], ["N", 0.3333, 0.1667, 0.52], ["N", 0.5, 0.5, 0.52], ["N", 0.6667, 0.8333, 0.52], ["N", 0.5, 0.0, 0.52], ["N", 0.6667, 0.3333, 0.52], ["N", 0.8333, 0.6667, 0.52], ["N", 0.8333, 0.1667, 0.52], ["Ga", 0.0, 0.5, 0.479], ["Ga", 0.1667, 0.8333, 0.479], ["Ga", 0.0, 0.0, 0.479], ["Ga", 0.1667, 0.3333, 0.479], ["Ga", 0.3333, 0.6667, 0.479], ["Ga", 0.3333, 0.1667, 0.479], ["Ga", 0.5, 0.5, 0.479], ["Ga", 0.6667, 0.8333, 0.479], ["Ga", 0.5, 0.0, 0.479], ["Ga", 0.6667, 0.3333, 0.479], ["Ga", 0.8333, 0.6667, 0.479], ["Ga", 0.8333, 0.1667, 0.479], ["N", 0.1667, 0.6667, 0.4655], ["N", 0.3333, 1.0, 0.4655], ["N", 0.1667, 0.1667, 0.4655], ["N", 0.3333, 0.5, 0.4655], ["N", 0.5, 0.8333, 0.4655], ["N", 0.5, 0.3333, 0.4655], ["N", 0.6667, 0.6667, 0.4655], ["N", 0.8333, 1.0, 0.4655], ["N", 0.6667, 0.1667, 0.4655], ["N", 0.8333, 0.5, 0.4655], ["N", 0.0, 0.8333, 0.4655], ["N", 1.0, 0.3333, 0.4655], ["Ga", 0.1667, 0.6667, 0.4246], ["Ga", 0.3333, 1.0, 0.4246], ["Ga", 0.1667, 0.1667, 0.4246], ["Ga", 0.3333, 0.5, 0.4246], ["Ga", 0.5, 0.8333, 0.4246], ["Ga", 0.5, 0.3333, 0.4246], ["Ga", 0.6667, 0.6667, 0.4246], ["Ga", 0.8333, 1.0, 0.4246], ["Ga", 0.6667, 0.1667, 0.4246], ["Ga", 0.8333, 0.5, 0.4246], ["Ga", 0.0, 0.8333, 0.4246], ["Ga", 1.0, 0.3333, 0.4246], ["N", 0.0, 0.5, 0.4111], ["N", 0.1667, 0.8333, 0.4111], ["N", 0.0, 0.0, 0.4111], ["N", 0.1667, 0.3333, 0.4111], ["N", 0.3333, 0.6667, 0.4111], ["N", 0.3333, 0.1667, 0.4111], ["N", 0.5, 0.5, 0.4111], ["N", 0.6667, 0.8333, 0.4111], ["N", 0.5, 0.0, 0.4111], ["N", 0.6667, 0.3333, 0.4111], ["N", 0.8333, 0.6667, 0.4111], ["N", 0.8333, 0.1667, 0.4111], ["Ga", 0.0, 0.5, 0.3701], ["Ga", 0.1667, 0.8333, 0.3701], ["Ga", 0.0, 0.0, 0.3701], ["Ga", 0.1667, 0.3333, 0.3701], ["Ga", 0.3333, 0.6667, 0.3701], ["Ga", 0.3333, 0.1667, 0.3701], ["Ga", 0.5, 0.5, 0.3701], ["Ga", 0.6667, 0.8333, 0.3701], ["Ga", 0.5, 0.0, 0.3701], ["Ga", 0.6667, 0.3333, 0.3701], ["Ga", 0.8333, 0.6667, 0.3701], ["Ga", 0.8333, 0.1667, 0.3701], ["N", 0.1667, 0.6667, 0.3567], ["N", 0.3333, 1.0, 0.3567], ["N", 0.1667, 0.1667, 0.3567], ["N", 0.3333, 0.5, 0.3567], ["N", 0.5, 0.8333, 0.3567], ["N", 0.5, 0.3333, 0.3567], ["N", 0.6667, 0.6667, 0.3567], ["N", 0.8333, 1.0, 0.3567], ["N", 0.6667, 0.1667, 0.3567], ["N", 0.8333, 0.5, 0.3567], ["N", 0.0, 0.8333, 0.3567], ["N", 1.0, 0.3333, 0.3567], ["H", 0.3333, 1.0, 0.3354], ["H", 0.1667, 0.1667, 0.3354], ["H", 0.3333, 0.5, 0.3354], ["H", 0.5, 0.8333, 0.3354], ["H", 0.6667, 0.6667, 0.3354], ["H", 0.6667, 0.1667, 0.3354], ["H", 0.8333, 0.5, 0.3354], ["H", 0.0, 0.8333, 0.3354], ["H", 1.0, 0.3333, 0.3354], ["Ga", 0.9966, 0.4983, 0.0015], ["Ga", 0.1677, 0.8336, 0.0003], ["Ga", 0.9965, 0.992, 0.9969], ["Ga", 0.1649, 0.3356, 0.999], ["Ga", 0.3327, 0.6668, 0.9996], ["Ga", 0.3314, 0.1676, 0.0015], ["Ga", 0.4973, 0.5035, 0.0025], ["Ga", 0.6677, 0.8352, 0.999], ["Ga", 0.4998, 0.998, 0.0001], ["Ga", 0.6627, 0.3323, 0.0015], ["Ga", 0.8296, 0.6638, 0.0018], ["Ga", 0.8359, 0.164, 0.9986], ["N", 0.1656, 0.6664, 0.0131], ["N", 0.3336, 0.0007, 0.0138], ["N", 0.1621, 0.1655, 0.0117], ["N", 0.3295, 0.4999, 0.0137], ["N", 0.4978, 0.8321, 0.0132], ["N", 0.4969, 0.3343, 0.0141], ["N", 0.6657, 0.6687, 0.0143], ["N", 0.8358, 0.9992, 0.0129], ["N", 0.6671, 0.1656, 0.0123], ["N", 0.8306, 0.497, 0.0143], ["N", 0.9996, 0.8303, 0.0131], ["N", 0.9985, 0.3327, 0.0135], ["Ga", 0.167, 0.6669, 0.0543], ["Ga", 0.3336, 0.9999, 0.0546], ["Ga", 0.165, 0.1662, 0.0536], ["Ga", 0.3321, 0.4998, 0.0546], ["Ga", 0.4999, 0.833, 0.0541], ["Ga", 0.4996, 0.3333, 0.055], ["Ga", 0.6669, 0.6679, 0.0548], ["Ga", 0.8341, 0.9999, 0.0537], ["Ga", 0.6673, 0.1662, 0.054], ["Ga", 0.8333, 0.4998, 0.055], ["Ga", 0.0003, 0.8339, 0.0542], ["Ga", 0.9997, 0.3327, 0.0543], ["N", 0.0, 0.5, 0.0678], ["N", 0.1667, 0.8333, 0.0678], ["N", 0.0, 0.0, 0.0678], ["N", 0.1667, 0.3333, 0.0678], ["N", 0.3333, 0.6667, 0.0678], ["N", 0.3333, 0.1667, 0.0678], ["N", 0.5, 0.5, 0.0678], ["N", 0.6667, 0.8333, 0.0678], ["N", 0.5, 0.0, 0.0678], ["N", 0.6667, 0.3333, 0.0678], ["N", 0.8333, 0.6667, 0.0678], ["N", 0.8333, 0.1667, 0.0678], ["Ga", 0.0, 0.5, 0.1088], ["Ga", 0.1667, 0.8333, 0.1088], ["Ga", 0.0, 0.0, 0.1088], ["Ga", 0.1667, 0.3333, 0.1088], ["Ga", 0.3333, 0.6667, 0.1088], ["Ga", 0.3333, 0.1667, 0.1088], ["Ga", 0.5, 0.5, 0.1088], ["Ga", 0.6667, 0.8333, 0.1088], ["Ga", 0.5, 0.0, 0.1088], ["Ga", 0.6667, 0.3333, 0.1088], ["Ga", 0.8333, 0.6667, 0.1088], ["Ga", 0.8333, 0.1667, 0.1088], ["N", 0.1667, 0.6667, 0.1222], ["N", 0.3333, 1.0, 0.1222], ["N", 0.1667, 0.1667, 0.1222], ["N", 0.3333, 0.5, 0.1222], ["N", 0.5, 0.8333, 0.1222], ["N", 0.5, 0.3333, 0.1222], ["N", 0.6667, 0.6667, 0.1222], ["N", 0.8333, 1.0, 0.1222], ["N", 0.6667, 0.1667, 0.1222], ["N", 0.8333, 0.5, 0.1222], ["N", 0.0, 0.8333, 0.1222], ["N", 1.0, 0.3333, 0.1222], ["Ga", 0.1667, 0.6667, 0.1632], ["Ga", 0.3333, 1.0, 0.1632], ["Ga", 0.1667, 0.1667, 0.1632], ["Ga", 0.3333, 0.5, 0.1632], ["Ga", 0.5, 0.8333, 0.1632], ["Ga", 0.5, 0.3333, 0.1632], ["Ga", 0.6667, 0.6667, 0.1632], ["Ga", 0.8333, 1.0, 0.1632], ["Ga", 0.6667, 0.1667, 0.1632], ["Ga", 0.8333, 0.5, 0.1632], ["Ga", 0.0, 0.8333, 0.1632], ["Ga", 1.0, 0.3333, 0.1632], ["N", 0.0, 0.5, 0.1766], ["N", 0.1667, 0.8333, 0.1766], ["N", 0.0, 0.0, 0.1766], ["N", 0.1667, 0.3333, 0.1766], ["N", 0.3333, 0.6667, 0.1766], ["N", 0.3333, 0.1667, 0.1766], ["N", 0.5, 0.5, 0.1766], ["N", 0.6667, 0.8333, 0.1766], ["N", 0.5, 0.0, 0.1766], ["N", 0.6667, 0.3333, 0.1766], ["N", 0.8333, 0.6667, 0.1766], ["N", 0.8333, 0.1667, 0.1766], ["Ga", 0.0, 0.5, 0.2176], ["Ga", 0.1667, 0.8333, 0.2176], ["Ga", 0.0, 0.0, 0.2176], ["Ga", 0.1667, 0.3333, 0.2176], ["Ga", 0.3333, 0.6667, 0.2176], ["Ga", 0.3333, 0.1667, 0.2176], ["Ga", 0.5, 0.5, 0.2176], ["Ga", 0.6667, 0.8333, 0.2176], ["Ga", 0.5, 0.0, 0.2176], ["Ga", 0.6667, 0.3333, 0.2176], ["Ga", 0.8333, 0.6667, 0.2176], ["Ga", 0.8333, 0.1667, 0.2176], ["N", 0.1667, 0.6667, 0.231], ["N", 0.3333, 1.0, 0.231], ["N", 0.1667, 0.1667, 0.231], ["N", 0.3333, 0.5, 0.231], ["N", 0.5, 0.8333, 0.231], ["N", 0.5, 0.3333, 0.231], ["N", 0.6667, 0.6667, 0.231], ["N", 0.8333, 1.0, 0.231], ["N", 0.6667, 0.1667, 0.231], ["N", 0.8333, 0.5, 0.231], ["N", 0.0, 0.8333, 0.231], ["N", 1.0, 0.3333, 0.231], ["H", 0.3333, 1.0, 0.2524], ["H", 0.1667, 0.1667, 0.2524], ["H", 0.3333, 0.5, 0.2524], ["H", 0.5, 0.8333, 0.2524], ["H", 0.6667, 0.6667, 0.2524], ["H", 0.6667, 0.1667, 0.2524], ["H", 0.8333, 0.5, 0.2524], ["H", 0.0, 0.8333, 0.2524], ["H", 1.0, 0.3333, 0.2524], ["O", 0.0244, 0.364, 0.9129], ["O", 0.5297, 0.4018, 0.9111], ["Nb", 0.1999, 0.6952, 0.7199], ["O", 0.3188, 0.5151, 0.9082], ["Nb", 0.3041, 0.0229, 0.7173], ["O", 0.0405, 0.0577, 0.8828], ["O", 0.3353, 0.1547, 0.9619], ["O", 0.1462, 0.3142, 0.6255], ["O", 0.7153, 0.6913, 0.7006], ["O", 0.4813, 0.9965, 0.9606], ["O", 0.7978, 0.5001, 0.914], ["Nb", 0.477, 0.5513, 0.7814], ["O", 0.1648, 0.1726, 0.7988], ["O", 0.4643, 0.0971, 0.9095], ["Nb", 0.363, 0.4007, 0.886], ["O", 0.1542, 0.1686, 0.6697], ["O", 0.6297, 0.8867, 0.7197], ["O", 0.5642, 0.7424, 0.7939], ["O", 0.4766, 0.1727, 0.7117], ["Nb", 0.5355, 0.7013, 0.7103], ["O", 0.9999, 0.9698, 0.9586], ["O", 0.4624, 0.4887, 0.6935], ["La", 0.9442, 0.5969, 0.7879], ["O", 0.959, 0.519, 0.8379], ["O", 0.1445, 0.6386, 0.9126], ["O", 0.0031, 0.5177, 0.6271], ["La", 0.6294, 0.9728, 0.656], ["O", 0.6924, 0.4084, 0.858], ["O", 0.8703, 0.6609, 0.6245], ["La", 0.0286, 0.1508, 0.9319], ["O", 0.2485, 0.9853, 0.679], ["La", 0.0095, 0.1303, 0.8368], ["Nb", 0.2147, 0.0696, 0.8807], ["La", 0.1175, 0.5042, 0.8715], ["O", 0.5603, 0.6099, 0.7456], ["O", 0.6481, 0.346, 0.9625], ["Nb", 0.8976, 0.7321, 0.7165], ["O", 0.1557, 0.7544, 0.809], ["Nb", 0.1493, 0.5162, 0.9401], ["O", 0.5182, 0.024, 0.6259], ["Nb", 0.34, 0.015, 0.9429], ["O", 0.3466, 0.8844, 0.7297], ["Nb", 0.9965, 0.2009, 0.6543], ["O", 0.259, 0.2246, 0.9075], ["O", 0.3368, 0.6361, 0.7159], ["La", 0.3012, 0.5081, 0.6579], ["O", 0.2232, 0.3756, 0.8596], ["O", 0.315, 0.6601, 0.6266], ["O", 0.1599, 0.3564, 0.9601], ["Nb", 0.544, 0.0373, 0.8801], ["La", 0.7785, 0.2813, 0.9314], ["La", 0.5689, 0.4178, 0.7218], ["O", 0.8222, 0.5764, 0.7393], ["O", 0.1528, 0.8414, 0.6284], ["Nb", 0.1859, 0.0504, 0.6478], ["O", 0.1918, 0.9477, 0.9112], ["O", 0.86, 0.061, 0.679], ["O", 0.1227, 0.9847, 0.8412], ["Nb", 0.2235, 0.2527, 0.765], ["O", 0.7178, 0.1171, 0.8966], ["O", 0.6948, 0.6654, 0.9175], ["Nb", 0.0356, 0.6698, 0.6482], ["O", 0.092, 0.5924, 0.7482], ["O", 0.6136, 0.1469, 0.8454], ["O", 0.0199, 0.0017, 0.6268], ["O", 0.2281, 0.1027, 0.741], ["O", 0.5039, 0.518, 0.9633], ["Nb", 0.2401, 0.9263, 0.8255], ["O", 0.4941, 0.5066, 0.6276], ["O", 0.0983, 0.8079, 0.719], ["O", 0.0482, 0.3525, 0.6746], ["O", 0.81, 0.6358, 0.9635], ["La", 0.5259, 0.7443, 0.9274], ["O", 0.0849, 0.2508, 0.7443], ["O", 0.0005, 0.5032, 0.9617], ["O", 0.917, 0.8897, 0.7329], ["La", 0.8714, 0.0617, 0.7298], ["O", 0.6915, 0.8472, 0.6258], ["La", 0.9779, 0.7481, 0.9287], ["O", 0.2838, 0.4505, 0.7815], ["O", 0.9232, 0.2753, 0.8506], ["O", 0.358, 0.2304, 0.8602], ["O", 0.1882, 0.8496, 0.9608], ["O", 0.4921, 0.8556, 0.8853], ["Nb", 0.7119, 0.5587, 0.8835], ["O", 0.525, 0.7339, 0.6717], ["O", 0.8586, 0.748, 0.7927], ["O", 0.4311, 0.3484, 0.7625], ["Nb", 0.8004, 0.3377, 0.8388], ["O", 0.8781, 0.7068, 0.8764], ["O", 0.3168, 0.6515, 0.9601], ["Nb", 0.7652, 0.8452, 0.7998], ["O", 0.8424, 0.0077, 0.7798], ["O", 0.808, 0.9159, 0.8348], ["La", 0.6918, 0.6674, 0.6506], ["O", 0.5347, 0.5401, 0.8684], ["O", 0.7551, 0.3494, 0.8021], ["La", 0.4962, 0.2777, 0.8203], ["O", 0.8555, 0.1745, 0.9604], ["O", 0.9138, 0.6782, 0.6764], ["O", 0.3295, 0.9608, 0.8607], ["O", 0.8463, 0.1669, 0.6278], ["O", 0.1416, 0.6539, 0.68], ["O", 0.563, 0.4995, 0.8074], ["Nb", 0.635, 0.496, 0.9434], ["O", 0.6575, 0.8437, 0.9617], ["O", 0.3605, 0.0555, 0.8011], ["O", 0.3298, 0.1603, 0.6248]]}, "structure_after_r2scan": {"lattice_angstrom": [[9.567, 5.524, 0.0], [-9.567, 5.524, 0.0], [0.0, 0.0, 47.735]], "sites_fractional": [["Ga", 0.0023, 0.5009, 0.588], ["Ga", 0.1664, 0.8346, 0.5879], ["Ga", 0.9988, 0.9996, 0.5876], ["Ga", 0.165, 0.3326, 0.588], ["Ga", 0.333, 0.6681, 0.5896], ["Ga", 0.3325, 0.166, 0.5869], ["Ga", 0.4954, 0.5009, 0.5896], ["Ga", 0.6677, 0.8348, 0.5882], ["Ga", 0.4987, 0.9993, 0.589], ["Ga", 0.6662, 0.3316, 0.5809], ["Ga", 0.8369, 0.667, 0.5868], ["Ga", 0.8348, 0.1674, 0.5889], ["N", 0.1653, 0.6688, 0.5746], ["N", 0.3324, 0.9994, 0.5745], ["N", 0.1663, 0.1664, 0.5741], ["N", 0.3309, 0.4995, 0.5745], ["N", 0.5004, 0.8339, 0.5747], ["N", 0.4993, 0.3342, 0.5747], ["N", 0.6673, 0.6652, 0.5751], ["N", 0.835, 0.0023, 0.5744], ["N", 0.6684, 0.1659, 0.5741], ["N", 0.8344, 0.4985, 0.5738], ["N", 0.0011, 0.835, 0.574], ["N", 0.9986, 0.3345, 0.5746], ["Ga", 0.1673, 0.6674, 0.5338], ["Ga", 0.3332, 0.9993, 0.5336], ["Ga", 0.166, 0.1668, 0.5335], ["Ga", 0.3328, 0.5003, 0.534], ["Ga", 0.4997, 0.8328, 0.5341], ["Ga", 0.4982, 0.334, 0.533], ["Ga", 0.6663, 0.6666, 0.5341], ["Ga", 0.8335, 0.0001, 0.5337], ["Ga", 0.6671, 0.1644, 0.533], ["Ga", 0.8354, 0.5014, 0.5326], ["Ga", 0.0008, 0.8343, 0.5333], ["Ga", 0.9999, 0.3334, 0.5338], ["N", 0.0, 0.5, 0.52], ["N", 0.1667, 0.8333, 0.52], ["N", 0.0, 0.0, 0.52], ["N", 0.1667, 0.3333, 0.52], ["N", 0.3333, 0.6667, 0.52], ["N", 0.3333, 0.1667, 0.52], ["N", 0.5, 0.5, 0.52], ["N", 0.6667, 0.8333, 0.52], ["N", 0.5, 0.0, 0.52], ["N", 0.6667, 0.3333, 0.52], ["N", 0.8333, 0.6667, 0.52], ["N", 0.8333, 0.1667, 0.52], ["Ga", 0.0, 0.5, 0.479], ["Ga", 0.1667, 0.8333, 0.479], ["Ga", 0.0, 0.0, 0.479], ["Ga", 0.1667, 0.3333, 0.479], ["Ga", 0.3333, 0.6667, 0.479], ["Ga", 0.3333, 0.1667, 0.479], ["Ga", 0.5, 0.5, 0.479], ["Ga", 0.6667, 0.8333, 0.479], ["Ga", 0.5, 0.0, 0.479], ["Ga", 0.6667, 0.3333, 0.479], ["Ga", 0.8333, 0.6667, 0.479], ["Ga", 0.8333, 0.1667, 0.479], ["N", 0.1667, 0.6667, 0.4655], ["N", 0.3333, 1.0, 0.4655], ["N", 0.1667, 0.1667, 0.4655], ["N", 0.3333, 0.5, 0.4655], ["N", 0.5, 0.8333, 0.4655], ["N", 0.5, 0.3333, 0.4655], ["N", 0.6667, 0.6667, 0.4655], ["N", 0.8333, 1.0, 0.4655], ["N", 0.6667, 0.1667, 0.4655], ["N", 0.8333, 0.5, 0.4655], ["N", 0.0, 0.8333, 0.4655], ["N", 1.0, 0.3333, 0.4655], ["Ga", 0.1667, 0.6667, 0.4246], ["Ga", 0.3333, 1.0, 0.4246], ["Ga", 0.1667, 0.1667, 0.4246], ["Ga", 0.3333, 0.5, 0.4246], ["Ga", 0.5, 0.8333, 0.4246], ["Ga", 0.5, 0.3333, 0.4246], ["Ga", 0.6667, 0.6667, 0.4246], ["Ga", 0.8333, 1.0, 0.4246], ["Ga", 0.6667, 0.1667, 0.4246], ["Ga", 0.8333, 0.5, 0.4246], ["Ga", 0.0, 0.8333, 0.4246], ["Ga", 1.0, 0.3333, 0.4246], ["N", 0.0, 0.5, 0.4111], ["N", 0.1667, 0.8333, 0.4111], ["N", 0.0, 0.0, 0.4111], ["N", 0.1667, 0.3333, 0.4111], ["N", 0.3333, 0.6667, 0.4111], ["N", 0.3333, 0.1667, 0.4111], ["N", 0.5, 0.5, 0.4111], ["N", 0.6667, 0.8333, 0.4111], ["N", 0.5, 0.0, 0.4111], ["N", 0.6667, 0.3333, 0.4111], ["N", 0.8333, 0.6667, 0.4111], ["N", 0.8333, 0.1667, 0.4111], ["Ga", 0.0, 0.5, 0.3701], ["Ga", 0.1667, 0.8333, 0.3701], ["Ga", 0.0, 0.0, 0.3701], ["Ga", 0.1667, 0.3333, 0.3701], ["Ga", 0.3333, 0.6667, 0.3701], ["Ga", 0.3333, 0.1667, 0.3701], ["Ga", 0.5, 0.5, 0.3701], ["Ga", 0.6667, 0.8333, 0.3701], ["Ga", 0.5, 0.0, 0.3701], ["Ga", 0.6667, 0.3333, 0.3701], ["Ga", 0.8333, 0.6667, 0.3701], ["Ga", 0.8333, 0.1667, 0.3701], ["N", 0.1667, 0.6667, 0.3567], ["N", 0.3333, 1.0, 0.3567], ["N", 0.1667, 0.1667, 0.3567], ["N", 0.3333, 0.5, 0.3567], ["N", 0.5, 0.8333, 0.3567], ["N", 0.5, 0.3333, 0.3567], ["N", 0.6667, 0.6667, 0.3567], ["N", 0.8333, 1.0, 0.3567], ["N", 0.6667, 0.1667, 0.3567], ["N", 0.8333, 0.5, 0.3567], ["N", 0.0, 0.8333, 0.3567], ["N", 1.0, 0.3333, 0.3567], ["H", 0.3333, 1.0, 0.3354], ["H", 0.1667, 0.1667, 0.3354], ["H", 0.3333, 0.5, 0.3354], ["H", 0.5, 0.8333, 0.3354], ["H", 0.6667, 0.6667, 0.3354], ["H", 0.6667, 0.1667, 0.3354], ["H", 0.8333, 0.5, 0.3354], ["H", 0.0, 0.8333, 0.3354], ["H", 1.0, 0.3333, 0.3354], ["Ga", 0.9993, 0.4993, 0.0011], ["Ga", 0.1698, 0.8344, 0.0003], ["Ga", 0.9986, 0.9939, 0.9978], ["Ga", 0.1663, 0.335, 0.9992], ["Ga", 0.3342, 0.6664, 0.999], ["Ga", 0.3331, 0.1675, 0.0013], ["Ga", 0.4996, 0.5032, 0.0023], ["Ga", 0.6683, 0.8351, 0.9986], ["Ga", 0.5009, 0.9985, 0.0003], ["Ga", 0.6652, 0.3326, 0.0016], ["Ga", 0.832, 0.6644, 0.0011], ["Ga", 0.837, 0.1644, 0.9987], ["N", 0.1681, 0.667, 0.0131], ["N", 0.335, 0.0012, 0.014], ["N", 0.1648, 0.1665, 0.0123], ["N", 0.3317, 0.5003, 0.0136], ["N", 0.4985, 0.8319, 0.0131], ["N", 0.4988, 0.3343, 0.0141], ["N", 0.668, 0.669, 0.014], ["N", 0.8359, 0.999, 0.013], ["N", 0.6684, 0.1657, 0.0126], ["N", 0.8331, 0.4977, 0.0142], ["N", 0.0014, 0.8305, 0.0131], ["N", 0.0002, 0.3334, 0.0135], ["Ga", 0.1673, 0.667, 0.0542], ["Ga", 0.3337, 0.9999, 0.0546], ["Ga", 0.1655, 0.1665, 0.0537], ["Ga", 0.3324, 0.5, 0.0544], ["Ga", 0.4998, 0.8328, 0.054], ["Ga", 0.4997, 0.3334, 0.0549], ["Ga", 0.6673, 0.668, 0.0545], ["Ga", 0.8338, 0.9998, 0.0537], ["Ga", 0.6674, 0.1662, 0.054], ["Ga", 0.8337, 0.5, 0.0548], ["Ga", 0.0004, 0.8336, 0.0541], ["Ga", 0.9998, 0.3329, 0.0542], ["N", 0.0, 0.5, 0.0678], ["N", 0.1667, 0.8333, 0.0678], ["N", 0.0, 0.0, 0.0678], ["N", 0.1667, 0.3333, 0.0678], ["N", 0.3333, 0.6667, 0.0678], ["N", 0.3333, 0.1667, 0.0678], ["N", 0.5, 0.5, 0.0678], ["N", 0.6667, 0.8333, 0.0678], ["N", 0.5, 0.0, 0.0678], ["N", 0.6667, 0.3333, 0.0678], ["N", 0.8333, 0.6667, 0.0678], ["N", 0.8333, 0.1667, 0.0678], ["Ga", 0.0, 0.5, 0.1088], ["Ga", 0.1667, 0.8333, 0.1088], ["Ga", 0.0, 0.0, 0.1088], ["Ga", 0.1667, 0.3333, 0.1088], ["Ga", 0.3333, 0.6667, 0.1088], ["Ga", 0.3333, 0.1667, 0.1088], ["Ga", 0.5, 0.5, 0.1088], ["Ga", 0.6667, 0.8333, 0.1088], ["Ga", 0.5, 0.0, 0.1088], ["Ga", 0.6667, 0.3333, 0.1088], ["Ga", 0.8333, 0.6667, 0.1088], ["Ga", 0.8333, 0.1667, 0.1088], ["N", 0.1667, 0.6667, 0.1222], ["N", 0.3333, 1.0, 0.1222], ["N", 0.1667, 0.1667, 0.1222], ["N", 0.3333, 0.5, 0.1222], ["N", 0.5, 0.8333, 0.1222], ["N", 0.5, 0.3333, 0.1222], ["N", 0.6667, 0.6667, 0.1222], ["N", 0.8333, 1.0, 0.1222], ["N", 0.6667, 0.1667, 0.1222], ["N", 0.8333, 0.5, 0.1222], ["N", 0.0, 0.8333, 0.1222], ["N", 1.0, 0.3333, 0.1222], ["Ga", 0.1667, 0.6667, 0.1632], ["Ga", 0.3333, 1.0, 0.1632], ["Ga", 0.1667, 0.1667, 0.1632], ["Ga", 0.3333, 0.5, 0.1632], ["Ga", 0.5, 0.8333, 0.1632], ["Ga", 0.5, 0.3333, 0.1632], ["Ga", 0.6667, 0.6667, 0.1632], ["Ga", 0.8333, 1.0, 0.1632], ["Ga", 0.6667, 0.1667, 0.1632], ["Ga", 0.8333, 0.5, 0.1632], ["Ga", 0.0, 0.8333, 0.1632], ["Ga", 1.0, 0.3333, 0.1632], ["N", 0.0, 0.5, 0.1766], ["N", 0.1667, 0.8333, 0.1766], ["N", 0.0, 0.0, 0.1766], ["N", 0.1667, 0.3333, 0.1766], ["N", 0.3333, 0.6667, 0.1766], ["N", 0.3333, 0.1667, 0.1766], ["N", 0.5, 0.5, 0.1766], ["N", 0.6667, 0.8333, 0.1766], ["N", 0.5, 0.0, 0.1766], ["N", 0.6667, 0.3333, 0.1766], ["N", 0.8333, 0.6667, 0.1766], ["N", 0.8333, 0.1667, 0.1766], ["Ga", 0.0, 0.5, 0.2176], ["Ga", 0.1667, 0.8333, 0.2176], ["Ga", 0.0, 0.0, 0.2176], ["Ga", 0.1667, 0.3333, 0.2176], ["Ga", 0.3333, 0.6667, 0.2176], ["Ga", 0.3333, 0.1667, 0.2176], ["Ga", 0.5, 0.5, 0.2176], ["Ga", 0.6667, 0.8333, 0.2176], ["Ga", 0.5, 0.0, 0.2176], ["Ga", 0.6667, 0.3333, 0.2176], ["Ga", 0.8333, 0.6667, 0.2176], ["Ga", 0.8333, 0.1667, 0.2176], ["N", 0.1667, 0.6667, 0.231], ["N", 0.3333, 1.0, 0.231], ["N", 0.1667, 0.1667, 0.231], ["N", 0.3333, 0.5, 0.231], ["N", 0.5, 0.8333, 0.231], ["N", 0.5, 0.3333, 0.231], ["N", 0.6667, 0.6667, 0.231], ["N", 0.8333, 1.0, 0.231], ["N", 0.6667, 0.1667, 0.231], ["N", 0.8333, 0.5, 0.231], ["N", 0.0, 0.8333, 0.231], ["N", 1.0, 0.3333, 0.231], ["H", 0.3333, 1.0, 0.2524], ["H", 0.1667, 0.1667, 0.2524], ["H", 0.3333, 0.5, 0.2524], ["H", 0.5, 0.8333, 0.2524], ["H", 0.6667, 0.6667, 0.2524], ["H", 0.6667, 0.1667, 0.2524], ["H", 0.8333, 0.5, 0.2524], ["H", 0.0, 0.8333, 0.2524], ["H", 1.0, 0.3333, 0.2524], ["O", 0.0214, 0.3559, 0.9131], ["O", 0.5333, 0.395, 0.9113], ["Nb", 0.1819, 0.6838, 0.7196], ["O", 0.3181, 0.5047, 0.9089], ["Nb", 0.2833, 0.0092, 0.7181], ["O", 0.0398, 0.0501, 0.8842], ["O", 0.3388, 0.1542, 0.9621], ["O", 0.1385, 0.3129, 0.6258], ["O", 0.6939, 0.6749, 0.7015], ["O", 0.4855, 0.0004, 0.9611], ["O", 0.7991, 0.4896, 0.9141], ["Nb", 0.4548, 0.5321, 0.7828], ["O", 0.1326, 0.1443, 0.7992], ["O", 0.4699, 0.09, 0.9092], ["Nb", 0.366, 0.3926, 0.886], ["O", 0.1431, 0.1698, 0.6702], ["O", 0.613, 0.8777, 0.7196], ["O", 0.5365, 0.7215, 0.7959], ["O", 0.4541, 0.1625, 0.7125], ["Nb", 0.519, 0.6923, 0.7107], ["O", 0.0058, 0.9787, 0.96], ["O", 0.4434, 0.4785, 0.6932], ["La", 0.9324, 0.5919, 0.7865], ["O", 0.961, 0.5129, 0.8382], ["O", 0.1459, 0.6307, 0.9119], ["O", 0.9987, 0.519, 0.6271], ["La", 0.6188, 0.9636, 0.6557], ["O", 0.6959, 0.4019, 0.858], ["O", 0.8605, 0.6572, 0.6247], ["La", 0.0264, 0.1434, 0.9313], ["O", 0.2191, 0.9729, 0.6799], ["La", 0.9896, 0.105, 0.8388], ["Nb", 0.217, 0.0641, 0.8807], ["La", 0.1183, 0.4929, 0.8707], ["O", 0.531, 0.5966, 0.7462], ["O", 0.6541, 0.3446, 0.9628], ["Nb", 0.8808, 0.7237, 0.7164], ["O", 0.1445, 0.7504, 0.8078], ["Nb", 0.1518, 0.5072, 0.9396], ["O", 0.5149, 0.0256, 0.6259], ["Nb", 0.3438, 0.0155, 0.9427], ["O", 0.3315, 0.8733, 0.7291], ["Nb", 0.9862, 0.2022, 0.6546], ["O", 0.2622, 0.2171, 0.908], ["O", 0.3204, 0.6277, 0.7149], ["La", 0.2906, 0.5053, 0.6581], ["O", 0.2252, 0.365, 0.8601], ["O", 0.3152, 0.6632, 0.6267], ["O", 0.159, 0.3514, 0.9605], ["Nb", 0.5424, 0.0249, 0.8791], ["La", 0.7677, 0.2646, 0.9304], ["La", 0.5498, 0.4094, 0.722], ["O", 0.804, 0.568, 0.7398], ["O", 0.1466, 0.8391, 0.6284], ["Nb", 0.1754, 0.0516, 0.6483], ["O", 0.1963, 0.9412, 0.9109], ["O", 0.8484, 0.0659, 0.6797], ["O", 0.1224, 0.9798, 0.8424], ["Nb", 0.203, 0.233, 0.7666], ["O", 0.7138, 0.0952, 0.8967], ["O", 0.6963, 0.6589, 0.9174], ["Nb", 0.0253, 0.6703, 0.6479], ["O", 0.0752, 0.5759, 0.7478], ["O", 0.6182, 0.141, 0.8453], ["O", 0.012, 0.9991, 0.6268], ["O", 0.2094, 0.084, 0.7433], ["O", 0.5082, 0.5129, 0.9633], ["Nb", 0.2358, 0.9201, 0.8249], ["O", 0.4869, 0.4995, 0.6275], ["O", 0.0801, 0.7949, 0.7214], ["O", 0.0368, 0.3553, 0.6743], ["O", 0.8169, 0.6353, 0.963], ["La", 0.528, 0.7374, 0.9262], ["O", 0.0692, 0.2372, 0.7454], ["O", 0.0101, 0.5084, 0.9616], ["O", 0.9009, 0.8856, 0.7305], ["La", 0.8505, 0.0567, 0.7309], ["O", 0.6857, 0.842, 0.626], ["La", 0.9907, 0.727, 0.9276], ["O", 0.2627, 0.4271, 0.7854], ["O", 0.9232, 0.2686, 0.8511], ["O", 0.3651, 0.2249, 0.8611], ["O", 0.1938, 0.8503, 0.9611], ["O", 0.485, 0.8418, 0.8839], ["Nb", 0.7145, 0.5509, 0.8835], ["O", 0.5143, 0.727, 0.6718], ["O", 0.8363, 0.7354, 0.7922], ["O", 0.4132, 0.3344, 0.7642], ["Nb", 0.8034, 0.3332, 0.8381], ["O", 0.8833, 0.6987, 0.8774], ["O", 0.3188, 0.6464, 0.9598], ["Nb", 0.7381, 0.8266, 0.8002], ["O", 0.8094, 0.987, 0.7797], ["O", 0.7853, 0.8967, 0.8355], ["La", 0.6787, 0.658, 0.6512], ["O", 0.5376, 0.5347, 0.8691], ["O", 0.7542, 0.3451, 0.8015], ["La", 0.4984, 0.2696, 0.8196], ["O", 0.8524, 0.1722, 0.9606], ["O", 0.9029, 0.6795, 0.6766], ["O", 0.3314, 0.9555, 0.8596], ["O", 0.8383, 0.1651, 0.6276], ["O", 0.1262, 0.6501, 0.6798], ["O", 0.5526, 0.4893, 0.808], ["Nb", 0.6401, 0.4938, 0.9432], ["O", 0.6526, 0.8379, 0.9614], ["O", 0.3528, 0.0508, 0.8003], ["O", 0.3239, 0.1584, 0.6258]]}, "definitions": "The barrier for holes is the channel's valence edge less the insulator's, and that for electrons is the insulator's conduction edge less the channel's. By our own rule, the glass's valence edge passes over one filled level for every 20 anions, which in oxides usually puts it 0.2 to 0.7 eV under the highest, and with nitrogen can put it further. Its conduction edge passes over up to as many empty levels that are spread over fewer than ten atoms.", "run_times": ["r²SCAN and HSE06 on the channel's crystal (4 atoms): 11 s on 16 vCPUs (Intel Xeon).", "melt, quench and vibrations of the glass with PET-MAD, 6 runs (93 atoms): 1,845 to 2,363 s each on 4 vCPUs (AMD EPYC).", "r²SCAN relaxation of the glass in the DFT code, 6 runs (93 atoms): 279 to 1,120 s each on 16 vCPUs (Intel Xeon).", "levels of the glass in the DFT code, once with HSE06 and twice with dielectric-dependent PBE0, 6 runs (93 atoms): 301 to 709 s each on 16 vCPUs (Intel Xeon).", "melt and quench of the insulator on the channel with PET-MAD, 10 runs (276 atoms): 836 to 1,440 s each on 16 vCPUs (AMD EPYC, Intel Xeon).", "r²SCAN relaxation of the stack in the DFT code, 10 runs (366 atoms): 447 to 1,563 s each on 16 vCPUs (AMD EPYC, Intel Xeon)."]}